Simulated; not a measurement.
{"material": "amorphous SiO₂/largely crystalline HfO₂ with an oxide layer of 50% C and 50% Ca", "family": "dipole layers between amorphous silica and largely crystalline hafnia", "design": {"dopant": "C", "codopant": "Ca", "share": 50}, "added_cations_1e14_per_cm2": {"C": 3.63, "Ca": 3.63}, "method": "Learned potentials made this structure. NEP89 quenched the two films, and PET-MAD relaxed them, and then, with every mass set to 25 u, melted the middle of the stack at 5000 K, held it at 3200 K for 4.5 ps, cooled it to 1400 K in 9 ps and then to 100 K, and relaxed it. r²SCAN at 500 eV (PAW, Γ point, dipole correction) then relaxed it for up to 12 steps, towards 0.12 eV/Å. Atoms tagged 0 stayed where the potentials put them, and those tagged 2 moved as one body. The undoped stacks' and crystalline oxides' values were calculated beforehand in the DFT code, with the same PAW files. A threshold shift is the vacuum step of a blank, which is the same stack with a layer of HfO₂, less this stack's. In trials with C alone, no chain of bonds joined the silica to the hafnia in 12 of 16 cells. The shift of such a cell is that of two separate faces with the oxide between them, and not of a bonded gate stack. About half of the carbon was free CO₂.", "check_against_measurements": "This method missed its check: for six elements, differences between mean shifts were 0.32 V off, where 0.25 was allowed and predicting no change gives 0.44. That supports a large change's direction, and not its size. The other quantities are unchecked. No measured shift was compared for C. No measured shift was compared for Ca.", "limits": "There is no silicon channel, gate metal or fixed charge, and the layer was put at the interface by hand. The potentials have no explicit long-range electrostatics. PET-MAD's energies favour large dipoles more than r²SCAN's do, so it probably exaggerates differences between layers. The slab's free faces can set its gap. The melt's height is fixed by an assumed volume for each oxide, which the added thickness mostly repeats.", "note": "This is one small glass. Its step scatters from glass to glass by 0.6 to 1.2 V, depending on the layer, so only the mean of many is a prediction. A state's shares are as the DFT code divides it among the atoms, and another division would give other shares.", "zero_of_the_shifts": "The blank only adds HfO₂ to HfO₂, which should shift nothing, yet its vacuum step lies 0.26 ± 0.05 V from that of the stack with no layer, for an unknown cause. So the zero of these shifts is unsure by about that much, and those from the blank were mostly more negative than the measured ones.", "threshold_shift_of_all_cells_V": {"mean": -0.777, "standard_error": 0.092, "cells": 124, "mean_from_the_stack_with_no_layer": -0.517}, "r2SCAN": {"vacuum_step_hafnia_less_silica_eV": -1.049, "slab_gap_eV": 4.484, "highest_filled_state_shares": {"Si": 0.0, "O": 0.95, "Hf": 0.04, "Ca": 0.0, "C": 0.0}, "lowest_empty_state_shares": {"Si": 0.0, "O": 0.42, "Hf": 0.56, "Ca": 0.01, "C": 0.01}, "threshold_shift_V": -0.424, "largest_force_left_eV_per_angstrom": 1.226, "dopants": {"C": {"effective_coordination_number": 2.46, "oxygen_bond_angstrom": 1.227, "share_of_its_oxygens_on_Si": 0.0, "share_of_its_oxygens_on_Hf": 0.3}, "Ca": {"effective_coordination_number": 5.12, "oxygen_bond_angstrom": 2.373, "share_of_its_oxygens_on_Si": 0.16, "share_of_its_oxygens_on_Hf": 0.58}}, "Si_O_Si_bridges": 47, "oxygens_on_one_Si": 2, "O_O_bonds": 0}, "structure_from_the_learned_potentials": {"cell_angstrom": [10.5, 10.5, 29.0], "elements": "Si Si O O O O O Si O O Si O O O Si O O O Si O O Si Si O O O O Si O O O O Si O Si O Si O Si O O O O O Si O Si Si Si O O Si Si O O O O O O Si O O O O O Si O Si Si O Si O O O O Hf O Hf Hf Hf O O O O O O Hf Hf Hf O O O Hf Hf Hf O O O O O Hf O O O O Hf Hf O O Hf O Hf O O O Hf Hf O O O Hf Hf O O Hf O Hf Hf O Hf O Hf O O O O O O O O O O O O O Ca O O C C O O O Ca Ca O O O Ca O C O O C", "tags": "00011101010000001100100100011011000111101101111110000000010110110001011022212212211211211212211211212222111122221212121212111122212211111111222211111111111111111111", "positions_angstrom": [[7.484, 8.54, 5.991], [7.099, 0.85, 5.98], [1.597, 6.34, 5.649], [5.486, 0.262, 11.675], [5.422, 4.157, 11.924], [8.269, 10.452, 11.307], [4.735, 9.194, 8.658], [1.828, 8.871, 11.372], [6.748, 2.186, 5.113], [0.3, 0.858, 10.821], [2.865, 2.581, 6.116], [6.34, 3.605, 7.224], [8.898, 7.745, 6.038], [1.711, 3.65, 5.679], [1.023, 4.974, 6.29], [5.766, 0.5, 6.879], [4.609, 6.47, 11.309], [8.002, 4.726, 11.759], [5.43, 6.338, 5.754], [4.28, 2.982, 5.476], [7.061, 2.323, 10.964], [6.027, 9.98, 8.13], [9.657, 0.68, 7.81], [9.887, 3.101, 11.213], [5.428, 6.012, 7.37], [2.886, 7.628, 7.606], [1.308, 4.886, 7.892], [4.146, 4.971, 11.183], [1.566, 6.172, 10.133], [9.919, 5.189, 6.098], [6.671, 0.324, 9.323], [0.118, 5.466, 12.233], [6.574, 5.019, 8.006], [10.076, 2.051, 8.604], [5.82, 3.424, 5.683], [1.623, 2.989, 9.907], [6.843, 0.703, 10.873], [2.731, 4.89, 12.134], [1.597, 6.022, 11.752], [6.456, 7.503, 5.325], [3.703, 1.444, 10.147], [9.75, 5.163, 9.744], [7.07, 8.876, 7.539], [1.937, 7.512, 12.295], [6.766, 3.911, 11.027], [6.609, 4.629, 9.574], [9.552, 4.674, 11.274], [3.886, 0.794, 11.682], [9.733, 10.152, 10.601], [3.097, 2.569, 7.715], [2.08, 8.963, 5.519], [1.762, 10.338, 6.35], [2.645, 7.499, 6.001], [8.332, 1.097, 6.999], [2.472, 10.2, 7.794], [7.482, 9.965, 5.179], [10.321, 6.966, 8.049], [2.388, 8.674, 9.888], [4.007, 6.961, 5.312], [0.528, 5.82, 8.966], [2.807, 10.037, 11.952], [2.395, 1.121, 5.595], [9.5, 10.042, 8.984], [3.888, 4.117, 9.807], [0.201, 0.15, 6.679], [9.241, 6.435, 6.928], [7.943, 5.784, 7.619], [0.213, 2.281, 10.087], [3.154, 8.936, 8.527], [0.162, 8.987, 11.264], [3.121, 2.75, 9.342], [5.884, 4.93, 5.027], [5.635, 4.196, 21.957], [5.637, 7.697, 21.95], [8.162, 0.703, 22.151], [0.155, 7.707, 19.821], [8.159, 7.701, 22.148], [4.378, 0.696, 23.534], [5.468, 0.68, 19.893], [9.628, 4.199, 23.546], [2.908, 7.693, 22.141], [8.316, 6.03, 16.367], [1.372, 4.293, 18.227], [0.388, 0.709, 21.953], [3.487, 6.883, 14.828], [8.778, 1.335, 14.185], [4.38, 4.194, 23.539], [5.356, 3.86, 16.604], [0.257, 0.693, 19.75], [5.668, 2.448, 23.914], [9.24, 7.738, 18.258], [0.384, 4.197, 21.963], [9.628, 7.7, 23.535], [7.986, 6.034, 18.615], [0.028, 4.119, 19.843], [3.229, 2.442, 23.969], [9.244, 0.624, 18.165], [9.521, 2.363, 19.977], [0.42, 9.451, 23.897], [6.413, 5.278, 15.431], [1.797, 9.447, 22.43], [0.386, 7.695, 21.952], [2.912, 0.7, 22.143], [3.23, 9.444, 23.955], [1.512, 5.957, 20.355], [8.006, 2.286, 18.422], [5.368, 4.289, 19.861], [9.502, 9.479, 20.124], [8.479, 5.955, 23.967], [9.632, 0.701, 23.537], [5.639, 0.707, 21.955], [1.792, 2.447, 22.443], [4.232, 5.944, 20.26], [5.668, 9.448, 23.901], [1.638, 0.892, 18.211], [7.044, 5.949, 22.439], [2.678, 2.613, 18.314], [8.16, 4.2, 22.16], [3.983, 4.423, 18.179], [3.23, 5.95, 23.965], [5.301, 7.764, 19.783], [7.047, 9.451, 22.438], [3.98, 7.464, 18.253], [3.68, 2.521, 16.536], [8.07, 9.424, 18.748], [6.794, 2.567, 20.147], [4.377, 7.694, 23.529], [1.792, 5.944, 22.442], [8.481, 9.45, 23.966], [2.789, 5.979, 18.789], [0.419, 5.951, 23.913], [7.044, 2.451, 22.445], [1.478, 9.385, 20.196], [4.279, 2.31, 19.541], [6.753, 7.765, 18.394], [6.729, 0.521, 18.382], [6.79, 5.91, 20.315], [9.503, 5.938, 20.018], [1.313, 7.289, 18.124], [1.546, 2.53, 20.253], [8.48, 2.449, 23.973], [5.668, 5.948, 23.906], [0.42, 2.446, 23.916], [2.909, 4.196, 22.157], [4.325, 9.61, 19.677], [5.409, 6.437, 13.445], [6.796, 9.428, 20.369], [4.048, 4.739, 14.937], [3.142, 5.717, 15.083], [1.735, 9.652, 14.974], [0.34, 2.322, 14.56], [0.788, 9.642, 14.306], [3.601, 1.819, 12.845], [2.671, 9.295, 18.183], [0.134, 5.81, 16.733], [7.483, 6.943, 14.493], [1.959, 5.34, 15.434], [6.407, 4.704, 18.185], [2.745, 2.962, 14.378], [6.836, 2.628, 16.773], [9.795, 1.816, 14.357], [2.654, 9.686, 15.677], [9.076, 4.178, 18.24], [7.427, 6.11, 15.421]]}, "structure_after_r2SCAN": {"cell_angstrom": [10.5, 10.5, 29.0], "elements": "Si Si O O O O O Si O O Si O O O Si O O O Si O O Si Si O O O O Si O O O O Si O Si O Si O Si O O O O O Si O Si Si Si O O Si Si O O O O O O Si O O O O O Si O Si Si O Si O O O O Hf O Hf Hf Hf O O O O O O Hf Hf Hf O O O Hf Hf Hf O O O O O Hf O O O O Hf Hf O O Hf O Hf O O O Hf Hf O O O Hf Hf O O Hf O Hf Hf O Hf O Hf O O O O O O O O O O O O O Ca O O C C O O O Ca Ca O O O Ca O C O O C", "tags": "00011101010000001100100100011011000111101101111110000000010110110001011022212212211211211212211211212222111122221212121212111122212211111111222211111111111111111111", "positions_angstrom": [[7.484, 8.54, 5.991], [7.099, 0.85, 5.98], [1.597, 6.34, 5.649], [5.512, 0.225, 11.659], [5.406, 4.216, 11.822], [8.285, 10.485, 11.291], [4.735, 9.194, 8.658], [1.832, 8.926, 11.36], [6.748, 2.186, 5.113], [0.341, 0.862, 10.793], [2.865, 2.581, 6.116], [6.34, 3.605, 7.224], [8.898, 7.745, 6.038], [1.711, 3.65, 5.679], [1.023, 4.974, 6.29], [5.766, 0.5, 6.879], [4.739, 6.617, 11.019], [8.04, 4.73, 11.751], [5.43, 6.338, 5.754], [4.28, 2.982, 5.476], [7.053, 2.336, 10.974], [6.027, 9.98, 8.13], [9.657, 0.68, 7.81], [9.93, 3.101, 11.204], [5.428, 6.012, 7.37], [2.886, 7.628, 7.606], [1.308, 4.886, 7.892], [4.253, 5.118, 11.018], [1.559, 6.255, 10.088], [9.919, 5.189, 6.098], [6.673, 0.332, 9.316], [0.179, 5.474, 12.201], [6.574, 5.019, 8.006], [10.076, 2.051, 8.604], [5.82, 3.424, 5.683], [1.667, 3.002, 9.914], [6.868, 0.722, 10.859], [2.846, 5.02, 11.957], [1.624, 6.081, 11.692], [6.456, 7.503, 5.325], [3.78, 1.492, 10.103], [9.77, 5.152, 9.739], [7.07, 8.876, 7.539], [1.951, 7.56, 12.268], [6.793, 3.933, 11.023], [6.648, 4.634, 9.566], [9.589, 4.668, 11.27], [3.924, 0.85, 11.636], [9.748, 10.176, 10.6], [3.097, 2.569, 7.715], [2.08, 8.963, 5.519], [1.762, 10.338, 6.35], [2.645, 7.499, 6.001], [8.332, 1.097, 6.999], [2.472, 10.2, 7.794], [7.482, 9.965, 5.179], [10.321, 6.966, 8.049], [2.396, 8.703, 9.888], [4.007, 6.961, 5.312], [0.526, 5.824, 8.952], [2.866, 10.071, 11.915], [2.395, 1.121, 5.595], [9.501, 10.048, 8.985], [3.925, 4.195, 9.69], [0.201, 0.15, 6.679], [9.241, 6.435, 6.928], [7.943, 5.784, 7.619], [0.254, 2.289, 10.071], [3.154, 8.936, 8.527], [0.174, 9.012, 11.261], [3.162, 2.8, 9.322], [5.884, 4.93, 5.027], [6.322, 5.825, 21.044], [6.324, 9.326, 21.038], [8.85, 2.332, 21.238], [0.833, 9.313, 18.883], [8.847, 9.33, 21.235], [5.066, 2.325, 22.622], [6.181, 2.316, 18.996], [10.315, 5.828, 22.634], [3.596, 9.322, 21.229], [8.868, 7.618, 15.404], [2.119, 5.892, 17.376], [1.075, 2.338, 21.04], [3.844, 7.806, 14.392], [9.457, 1.827, 14.11], [5.067, 5.823, 22.627], [6.094, 5.257, 15.757], [0.908, 2.32, 18.839], [6.355, 4.077, 23.001], [9.9, 9.344, 17.334], [1.071, 5.825, 21.05], [10.316, 9.328, 22.622], [8.659, 7.639, 17.694], [0.738, 5.778, 18.935], [3.916, 4.071, 23.056], [9.932, 2.274, 17.255], [10.214, 4.037, 19.032], [1.107, 11.08, 22.984], [6.8, 6.964, 14.749], [2.484, 11.076, 21.517], [1.073, 9.324, 21.04], [3.6, 2.328, 21.231], [3.917, 11.073, 23.042], [2.199, 7.594, 19.433], [8.69, 3.959, 17.504], [6.049, 5.885, 18.991], [10.18, 11.098, 19.175], [9.166, 7.583, 23.055], [10.319, 2.329, 22.625], [6.326, 2.335, 21.042], [2.48, 4.075, 21.53], [4.912, 7.553, 19.34], [6.355, 11.076, 22.989], [2.305, 2.521, 17.328], [7.732, 7.578, 21.527], [3.39, 4.211, 17.551], [8.847, 5.829, 21.247], [4.71, 6.019, 17.248], [3.917, 7.578, 23.053], [5.995, 9.389, 18.878], [7.734, 11.08, 21.526], [4.663, 9.112, 17.372], [4.569, 3.787, 15.933], [8.75, 11.057, 17.804], [7.504, 4.151, 19.288], [5.064, 9.323, 22.617], [2.479, 7.573, 21.529], [9.168, 11.079, 23.053], [3.494, 7.597, 17.856], [1.106, 7.58, 23.001], [7.731, 4.079, 21.532], [2.151, 10.999, 19.278], [4.963, 3.978, 18.814], [7.42, 9.376, 17.466], [7.423, 2.194, 17.464], [7.456, 7.547, 19.373], [10.159, 7.563, 19.115], [1.968, 8.844, 17.182], [2.231, 4.137, 19.371], [9.168, 4.078, 23.061], [6.355, 7.577, 22.994], [1.107, 4.075, 23.004], [3.596, 5.824, 21.244], [5.03, 11.254, 18.787], [5.639, 7.683, 12.79], [7.497, 11.064, 19.438], [4.619, 5.743, 14.086], [3.61, 6.565, 14.385], [2.094, 10.288, 14.497], [0.985, 2.944, 14.312], [1.043, 10.004, 14.09], [3.666, 1.896, 12.769], [3.368, 10.939, 17.353], [0.764, 7.217, 15.779], [7.993, 8.253, 13.417], [2.472, 6.029, 14.618], [7.23, 6.019, 17.371], [3.447, 3.649, 13.921], [7.704, 4.192, 15.723], [10.463, 2.38, 14.212], [3.128, 10.611, 14.948], [9.879, 5.866, 17.255], [7.936, 7.64, 14.504]]}, "run_times": ["melt and quench of 2 cells with the learned potential PET-MAD, 64 runs (164 atoms): 2,156 to 4,932 s each on 4 vCPUs (AMD EPYC, Intel Xeon).", "r²SCAN relaxation, 125 runs (164 atoms): 141 to 1,114 s each on 16 vCPUs (AMD EPYC, Intel Xeon).", "HSE06 single point, 4 runs (164 atoms): 451 to 696 s each on 16 vCPUs (AMD EPYC)."]}